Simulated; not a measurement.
{"formula": "Ti4AuInN2", "space_group": "P-6m2", "property": "optical response and colour of a metal", "method": {"name": "r²SCAN", "program": "dft", "known_error": "In our tests on 21 metals, its reflectance near 633 nm missed the measured one by 4 percentage points in the median, but by 19 to 28 in copper, TiN and AuAl₂, and in an earlier test by 38 in VN."}, "notes": ["The spectrum is that of independent particles, without local fields or spin–orbit coupling. The free electrons' damping isn't calculated, but taken as 0.1 eV. The transitions between bands are smeared by 0.1 eV, and their lifetimes, which would smooth peaks and dips, are left out.", "A reflectance is a flat surface's at normal incidence, and the colour is that of its mirror reflection in daylight. They and ε are means over polarisations. The film is free-standing and has that mean ε, and the sunlight is AM1.5G. The sphere is far smaller than the wavelength, and a value for a range is a mean over photon energy.", "The lowest plasmon is taken as the first energy at which ε₁ rises through zero with an ε₂ under 2, or under 5 if that zero is sharp. The strongest peak of energy loss can lie far higher. Over 8 eV ε₁ often grazes zero, so the plasmon can be many eV wide, and another zero could have counted. Its energy hasn't been tested against measurement."], "structure": {"cell": {"a": 3.057, "c": 13.673}, "sites": [["Ti", "2g", 0, 0, 0.3251], ["Ti", "2h", "1/3", "2/3", 0.1627], ["Au", "1a", 0, 0, 0], ["In", "1d", "1/3", "2/3", 0.5], ["N", "2i", "2/3", "1/3", 0.244]], "relaxed_in": "r²SCAN", "starting_structure": "a calculated one from the Open Quantum Materials Database"}, "values": {"unscreened_plasma_energy_of_free_electrons_eV": 3.25, "least_unscreened_plasma_energy_over_polarisations_eV": 2.45, "polarisation_of_plasmon_and_onset": "across c", "lowest_plasmon_eV": 14.3, "interband_onset_eV": null, "reflectance_percent": {"450 nm": 51, "550 nm": 51, "633 nm": 53, "650 nm": 54}, "permittivity_at_633_nm": {"ε1": 0.41, "ε2": 20}, "interband_ε2": {"0.5 eV": 42, "0.75 eV": 56, "1 eV": 37, "1.25 eV": 30, "1.5 eV": 32, "2 eV": 20, "3 eV": 12, "5 eV": 10}, "colour_CIELAB": {"L*": 77, "a*": 0, "b*": 1, "C*": 1}, "sunlight_absorbed_by_an_opaque_piece_percent": 43, "daylight_through_a_10_nm_film_percent": 23, "width_of_hyperbolic_range_eV": 0.0, "absorption_of_a_small_sphere_in_water_um2_per_um3": {"400 to 700 nm": 15, "700 to 1350 nm": 4.6}, "mean_interband_ε2_from_800_to_2500_nm": 40}, "ground_state": {"method": "r²SCAN", "program": "dft", "energy_above_hull_meV_per_atom": 18, "magnetic_order": "none"}, "notes_on_the_results": {"notes": ["The free electrons' plasma energy is 3.25 eV (3.6 across c and 2.4 along c). The plasmon is given for light polarised across c, where the crystal conducts best. That polarisation's ε₁ first rises through zero at 0.42 eV, but with an ε₂ of 51 that is too damped to count as a plasmon. The lowest zero that is sharp, or has little loss, is the plasmon at 14.30 eV.", "Up to 8 eV, the mean ε₂ of the transitions between bands has local peaks of 55 at 0.7 eV and 12 at 4.8 eV. For light polarised across c, the ε₂ of the transitions between bands is already over 1 at 0.3 eV, the lowest energy that is looked at, so no onset is given. A clear window, in which it stays under 1 just above the plasmon, is looked for only where the plasmon lies under 5 eV.", "At 633 nm, depending on the polarisation, it reflects 55% across c and 50% along c, a contrast of 6 points by the unrounded values.", "Between 0.5 and 5 eV, a small sphere of it in water absorbs with its most prominent peak at 3.68 eV, where its cross-section for each volume is 39 μm² per μm³ and ε is −0.62 + 8.6i for the polarisation that absorbs most. By 5 eV that cross-section has risen further, to 47. The sphere's plasmon needs ε₁ near −3.5 and a small ε₂.", "From 2.43 eV to 3.72 eV, ε₁ is negative for one polarisation and positive for another, and that is the widest of several such stretches. But to count as hyperbolic it has to be larger in size than ε₂ in both, and no such range is 0.05 eV wide. Within that stretch it comes nearest at 3.14 eV, where ε is −2.4 + 11i across c and 2.2 + 11i along c."]}, "run_times": {"this_property": ["r²SCAN single point with independent-particle optics (8 atoms, 784 k-points, 101 bands, k·p interpolation between the k-points): 77 s on 4 vCPUs (AMD EPYC)."]}}